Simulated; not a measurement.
{"formula": "CdSiP2", "space_group": "I-42d", "property": "the electronic and static permittivities, Born charges and optical vibrations at Γ", "method": {"name": "the dielectric response, starting from the crystal as relaxed in HSEsol", "program": "our DFT code", "run_in": "HSEsol", "as_run": ["Our DFT code calculated the response to a field and the vibrations at Γ by perturbation theory in HSEsol, for the relaxed crystal. The force constants come from a coarser k-mesh than usual, and are corrected by the change that r²SCAN shows between the two."], "by_quantity": ["birefringence: HSEsol, of the electrons alone, at long wavelengths; in size", "refractive index: HSEsol, of the electrons alone, at long wavelengths"], "in_general": "Perturbation theory gives the electronic permittivity and, except in most magnets, the Born charges. Where it can't take the ground state's functional, another stands in. Harmonic vibrations give the ions' part. Against measurements, r²SCAN's electronic permittivity was typically 5% off (HSE06's 2%), at worst 31% high or 66% low, and the top frequency 3%. Across 120 crystals, r²SCAN's static permittivity was typically 4% off below 20, and 21% above. Our DFT code gives the electrons' response and force constants. A repeat uses VASP. Our own scripts take slopes where runs give only forces or Berry phases, impose symmetry and sum rules, find the modes, and apply Gonze and Lee's formulas.", "caveats": ["Those differ slightly, which adds to the error of any difference between the runs, and can by itself fail a check."]}, "notes": ["Our DFT code calculated the response to a field and the vibrations at Γ by perturbation theory in HSEsol, for the relaxed crystal. The force constants come from a coarser k-mesh than usual, and are corrected by the change that r²SCAN shows between the two."], "structure": {"cell": {"a": 5.638, "c": 10.447}, "sites": [["Cd", "4a", 0, 0, 0], ["Si", "4b", 0, 0, 0.5], ["P", "8d", 0.2944, 0.25, 0.125]], "relaxed_in": "HSEsol", "starting_structure": "a calculated one from the Open Quantum Materials Database"}, "values": {"electronic_permittivity": 9.15, "static_permittivity": 11.3, "refractive_index": 3.024, "birefringence": 0.045, "lowest_optical_vibration_at_Γ_in_cm⁻¹": 70, "highest_vibration_at_Γ_without_the_longitudinal_shift_in_cm⁻¹": 499, "highest_vibration_at_Γ_with_the_longitudinal_shift_in_cm⁻¹": 522}, "notes_on_the_results": {"notes": ["Electronic permittivity ε∞, with the ions held: 9.24 in the plane of a and b and 8.97 along c, with a mean of 9.15. Well below the gap and above the vibrations, the mean gives a refractive index of 3.024, and the birefringence is 0.045, with the lower index for a field along c.", "Born charges in e, as means over directions: Cd +1.92 (principal values +1.60, +2.07 and +2.07), Si +2.30, P −2.11 (principal values −2.42, −2.09 and −1.83).", "Static permittivity, with the ions free and the cell held: 11.4 in the plane of a and b and 11.0 along c, with a mean of 11.3. Of the 2.15 that the ions add to the mean, 0.54 comes from the vibration at 498 cm⁻¹ (kinetic energy 53% Si and 47% P), 0.41 from that at 159 cm⁻¹ (35% Cd, 34% P and 32% Si) and 0.36 from that at 305 cm⁻¹ (85% P). The polar vibrations' mean frequency, weighted by what each adds and taken over inverse squares, is 269 cm⁻¹. That leaves out those under 159 cm⁻¹, which together add only 0.07.", "Optical vibrations at Γ, without the longitudinal shift, in cm⁻¹: 70* (×2), 92, 115*, 159* (×2), 254* (×2), 291* (×2), 305, 305*, 319, 333, 394, 460, 463* (×2), 498* (×2), 499*. Those marked * are infrared-active. The lowest one's kinetic energy is 82% Cd and 16% P, and the highest one's 55% P and 45% Si. With the field that a long polar wave brings, the highest frequency in any direction is 522 cm⁻¹, and that vibration's kinetic energy is 54% Si and 46% P."]}, "run_times": {"this_calculation": ["Our DFT code, HSEsol DFPT Γ-point phonons with their ground state (8 atoms, 75 k-points): 14 min on 32 vCPUs (Intel Xeon).", "Our DFT code, r²SCAN DFPT Γ-point phonons with their ground state, 2 runs (8 atoms): 14 s (5×5×5 k-mesh) and 15 s (75 k-points) on 16 vCPUs.", "Our DFT code, HSEsol single point (8 atoms, 32 k-points): 18 s on 16 vCPUs (AMD EPYC).", "Our DFT code, HSEsol DFPT permittivity and Born charges with their ground state (8 atoms, 32 k-points): 4.8 min on 16 vCPUs (Intel Xeon).", "Our DFT code, HSEsol DFPT permittivity and Born charges with their ground state (8 atoms, 5×5×5 k-mesh, 6×6×6 k-mesh for the field's response in a reduced basis, 3×3×3 k-mesh for the exact exchange in that response): 16 min on 32 vCPUs (Intel Xeon).", "Our DFT code, r²SCAN DFPT permittivity and Born charges with their ground state (8 atoms, 32 k-points): 37 s on 4 vCPUs (Intel Xeon).", "Our DFT code, r²SCAN DFPT permittivity and Born charges with their ground state (8 atoms, 5×5×5 k-mesh, 5×5×5 k-mesh for the density and further k-points of its own for the field's response): 13 s on 16 vCPUs (AMD EPYC).", "Together these used 18 vCPU-hours."]}}